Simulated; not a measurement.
{"formula": "Hf2VZn", "space_group": "P4/mmm", "property": "altermagnetism and spin splitting", "method": {"name": "r²SCAN", "program": "dft", "known_error": "Its classing of a given order agreed with a second analysis for all 137 antiferromagnets in our tests, so it is as sure as the calculated order and structure."}, "notes": ["In the calculated order, spins are opposed in all of the V–V pairs at 3.31 Å and in none at 4.68 Å. The real crystal's pattern can be another.", "The values leave out spin–orbit coupling.", "The remaining notes are on the crystal's structure and ground state.", "r²SCAN can give a metal moments that are too large, or that the real one lacks, and can choose the wrong order."], "structure": {"cell": {"a": 3.309, "c": 6.686}, "sites": [["Hf", "2g", 0, 0, 0.2519], ["V", "1c", 0.5, 0.5, 0], ["Zn", "1d", 0.5, 0.5, 0.5]], "relaxed_in": "r²SCAN", "starting_structure": "a calculated one from the Alexandria database"}, "values": {"is_altermagnet": false, "largest_spin_moment_within_a_sphere_μB": 2.26}, "ground_state": {"method": "r²SCAN", "program": "dft", "energy_above_hull_meV_per_atom": 0, "magnetic_order": "antiferromagnetic"}, "notes_on_the_results": {"notes": ["It isn't an altermagnet, since a translation takes one spin's atoms to the other's, which makes the two spins' bands the same at every k-point. None of the orders that were searched is one."]}}